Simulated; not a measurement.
{"formula": "In2TeO6", "space_group": "P321", "property": "surface energy and band edges", "of": {"face": "(1 0 -1 0)", "termination": "2 O, with O at 0.38 Å beneath it as cut"}, "method": {"name": "r²SCAN on a slab, with HSE06 for the band edges that are marked so", "program": "dft", "known_error": "In our tests on ten faces, ionisation energies were on average 0.4 eV off in HSE06 and 0.8 in r²SCAN, and up to 1.1 and 1.7 too low (MgO), and seven faces' affinities 0.3 and 0.4 eV off on average, and up to 0.9 and 1.2; the surface energy is untested."}, "notes": ["The band edges are the crystal's own, and leave out the face's states in the gap.", "The cut breaks 9.3 In–O (2.14 to 2.21 Å) and 4.6 Te–O (1.93 Å) bonds per nm², for the two new faces together.", "The slab is bare and stoichiometric. A learned potential (PET-OMat) chose its cut and starting positions, from which r²SCAN relaxed it, with its middle held. A reconstruction may have been missed.", "The values leave out spin–orbit coupling.", "The remaining notes are on the crystal's structure and ground state.", "The gap of an oxide of Zn, Cd, In or tetravalent Sn in r²SCAN is often half the real one."], "values": {"surface_energy_J_per_m2": 1.56, "ionisation_energy_eV": 8.46, "electron_affinity_eV": 6.41, "ionisation_energy_hse06_eV": 9.3, "electron_affinity_hse06_eV": 6.22, "gap_at_face_eV": 0.98, "filled_surface_states_above_valence_top_eV": 1.07, "tensile_surface_stress_averaged_over_directions_N_per_m": 1.4, "outer_atoms_move_out_from_slab_middle_A": {"O": 0.04}}, "structure": {"cell": {"a": 8.923, "c": 4.845}, "sites": [["In", "3e", 0.3698, 0, 0], ["In", "3f", 0.7065, 0, 0.5], ["Te", "1a", 0, 0, 0], ["Te", "2d", "1/3", "2/3", 0.4913], ["O", "6g", 0.0864, 0.2059, 0.2194], ["O", "6g", 0.1285, 0.5887, 0.2677], ["O", "6g", 0.2206, 0.46, 0.7148]], "relaxed_in": "r²SCAN", "starting_structure": "a calculated one from the Materials Project", "slab": {"atoms": 81, "thickness_A": 23.2, "surface_cell": {"a": 4.85, "b": 8.92, "gamma": 90.0}}}, "ground_state": {"method": "r²SCAN", "program": "dft", "energy_above_hull_meV_per_atom": 0, "magnetic_order": "none"}, "notes_on_the_results": {"notes": ["The remaining notes are on the crystal's structure and ground state.", "An estimate puts this formula's other structure higher. It rests on a stored DFT result in the DFT code's r²SCAN+rVV10, shifted by a fit to the scale of the DFT code's r²SCAN. Only the shift depends on a structure that a learned potential relaxed."]}, "run_times": {"this_property": ["The learned potential PET-OMat, first guess at the structure, which DFT may not use (27 atoms): 11 s on 4 vCPUs (AMD EPYC).", "The learned potential PET-OMat, screening and relaxations of candidate slabs, 6 runs: from 1.8 min (at most 128 atoms, 1 face) to 7.3 min (at most 200 atoms, 5 faces) on 16 vCPUs, summing to 25 min.", "r²SCAN single point, 11 runs: from 17 s (81 atoms, 3 k-points, cell with vacuum) to 12 min (162 atoms, 36 k-points, cell with vacuum) on 16 vCPUs (AMD EPYC), summing to 22 min.", "r²SCAN single point, 4 runs (27 atoms): from 19 s (45 k-points) to 84 s (120 k-points) on 4 vCPUs (AMD EPYC), summing to 2.9 min.", "r²SCAN single point, 2 runs: 4 s (81 atoms, 10 k-points, cell with vacuum) and 8 s (27 atoms, 720 k-points) on one H100 GPU.", "r²SCAN single point (27 atoms, 60 k-points): 29 s on 4 vCPUs (Intel Xeon Platinum 8375C).", "r²SCAN relaxation in a fixed cell, 3 runs (8 k-points, cell with vacuum): from 31 s (54 atoms, 5 steps) to 1.7 min (135 atoms, 6 steps) on 16 vCPUs (AMD EPYC), summing to 3.2 min.", "r²SCAN single point with band energies, 2 runs (bands at 22 k-points, cell with vacuum): 1.8 min (81 atoms, 24 k-points) and 2.9 min (135 atoms, 10 k-points) on 16 vCPUs (AMD EPYC).", "r²SCAN single point with band energies (27 atoms, 36 k-points, bands at 1 k-point): 17 s on 4 vCPUs (AMD EPYC).", "HSE06 single point with band energies (27 atoms, 36 k-points, bands at 1 k-point): 87 s on 16 vCPUs (Intel Xeon).", "HSE06 single point, 2 runs (cell with vacuum): 1.9 min (81 atoms, 3 k-points) and 1.9 min (54 atoms, 8 k-points) on 16 vCPUs (AMD EPYC).", "r²SCAN relaxation in a fixed cell (81 atoms, 8 k-points, cell with vacuum, 5 steps): 51 s on 16 vCPUs (AMD EPYC).", "Together these used 17 vCPU-hours and 11 s of an H100.", "These runs were for 4 cuts of its faces together."]}}